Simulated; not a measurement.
{"formula": "V8AlGe2", "space_group": "C2/m", "property": "plasma frequency and Fermi velocity", "method": {"name": "r²SCAN", "program": "The DFT code and BoltzTraP2 26.3.1", "known_error": "In our tests on 28 metals, its plasma frequencies missed the measured ones by 13% in the median and were mostly too high, most of all in the magnets Fe and FeSn, at 1.7 and 2.6 times the measured."}, "notes": ["BoltzTraP2 interpolated the bands from 4048 irreducible k-points. The sums over the Fermi surface are at 300 K, without spin–orbit coupling. The plasma frequency is Drude's, unscreened. All electrons are taken to have one mean free path λ, which isn't calculated. Correlations that make electrons heavier are left out.", "These are the figures of the magnetic order that is given, and can change much with that order.", "The remaining notes are on the crystal's structure and ground state.", "r²SCAN can give a metal moments that are too large, or that the real one lacks, and can choose the wrong order."], "structure": {"cell": {"a": 12.645, "b": 4.221, "c": 6.521, "beta": 119.63}, "sites": [["V", "4i", 0.095, 0, 0.4506], ["V", "4i", 0.1809, 0, 0.8895], ["V", "4i", 0.3554, 0, 0.8034], ["V", "4i", 0.4643, 0, 0.2631], ["Al", "2a", 0, 0, 0], ["Ge", "4i", 0.286, 0, 0.3415]], "relaxed_in": "r²SCAN", "starting_structure": "a calculated one from the Alexandria database"}, "values": {"plasma_frequency_eV": 1.75, "rms_fermi_velocity_1e5_m_per_s": 1.71, "resistivity_times_mean_free_path_1e-16_ohm_m2": 29.8, "lowest_plasma_frequency_eV": 1.47, "highest_plasma_frequency_eV": 1.94, "resistivity_times_mean_free_path_along_best_axis_1e-16_ohm_m2": 26.3, "resistivity_times_mean_free_path_along_worst_axis_1e-16_ohm_m2": 39.2}, "ground_state": {"method": "r²SCAN", "program": "dft", "energy_above_hull_meV_per_atom": 78, "magnetic_order": "antiferromagnetic"}, "notes_on_the_results": {"notes": ["The plasma frequency is 1.94 eV at 2° from the normal to the ab plane, 1.82 along b and 1.47 at 2° from a, with a root mean square of 1.75. On their own k-mesh, these sums have 0.55 states per eV and atom at the Fermi level.", "The resistivity times λ is 26.3 × 10⁻¹⁶ Ω m² along b, 26.8 at 2° from the normal to the ab plane and 39.2 at 2° from a, with a harmonic mean of 29.8."]}, "run_times": {"this_property": ["r²SCAN single point with band energies, 22 runs (22 atoms, 324 k-points, spin-polarised): from 62 s (bands at 72 k-points) to 3.0 min (bands at 320 k-points) on 16 vCPUs, summing to 42 min.", "BoltzTraP2, band interpolation and Boltzmann transport, 4 runs (22 atoms, 24 bands): from 5 s (496 irreducible k-points) to 14 s (1,404 irreducible k-points) on 4 vCPUs (AMD EPYC), summing to 31 s.", "BoltzTraP2, band interpolation and Boltzmann transport (22 atoms, 24 bands, 4,048 irreducible k-points): 46 s on 32 vCPUs (Intel Xeon).", "Together these used 12 vCPU-hours."]}}